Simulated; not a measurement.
{"material": "amorphous Al₀.₈Ta₀.₂O₁.₄₆N₀.₁₆ on GaN", "family": "amorphous insulators on GaN and silicon carbide", "design": {"channel": "GaN", "host": "Al", "guest": "Ta", "share": 0.2, "nitrogen": 0.1}, "what": "one periodic stack of amorphous Al₀.₈Ta₀.₂O₁.₄₆N₀.₁₆ and GaN(0001), with two interfaces", "formula": "Al37Ga120Ta9H18N128O75", "method": "Quenched from the melt with the learned potential PET-MAD, and partly relaxed in r²SCAN with the channel's inner planes held. The barriers use this stack's line-up, HSE06 edges for the channel, and dielectric-dependent PBE0 edges for the vibrating glass. The channel is two mirrored halves, whose backs are capped with hydrogen and face each other across a gap.", "check_against_measurements": {"summary": "Barriers for holes were compared with 18 photoemission values from three groups, mostly of simple oxides on GaN. A change of insulator within one group's values was 0.63 eV off, against 1.03 eV for predicting no change, but among the metal oxides alone it was hardly better than predicting no change. Barriers for electrons failed the same check (1.6 eV off, no better than no change), and oxynitrides, the interface's own dipole and the other properties are unchecked.", "properties": {"barrier for holes": {"bar": "missed, with an error in a change of 0.63 eV, where 0.5 was allowed and predicting no change gives 1.03", "least_change_taken_as_resolved": "0.65 eV"}}, "failed": {"barrier for electrons": "an error in a change of 1.63 eV, against a bar of 0.50 and 1.60 for predicting no change"}}, "known_limit": "Against 12 measured cases on GaN and SiC, ten of this method's conduction edges were within about 0.8 eV, as often high as low. MgO's was about 3 eV too low, and that of an oxide of Al and Ti 1.5 eV too high. So a change in the barrier for electrons between insulators was no better than predicting none.", "caveats": ["By our own rule, a cell is partly crystallised if its cations' strongest Bragg peak is over half a perfect crystal's. Glassy ones have 0.15 to 0.4 of it, and some lie between.", "The hybrid's gaps of these glasses can miss those of real films by about 2 eV either way. Silica's is 9.9 eV against a measured 8.9 (Afanas'ev and Stesmans, 2000), and MgO's barriers on GaN are 2.3 eV for holes and 0.1 for electrons, against a measured 1.2 and 2.8 (Supardan and colleagues, 2019)."], "against_photoemission": "This very pair wasn't compared. In the check's Al₂O₃ on GaN, the insulator's conduction edge over the channel's valence edge is 0.13 eV above the median of 3 series of measurements (whose values span 0.8 eV), and the barrier for holes is within 0.1 eV of the median of 2 series of measurements (whose values span 0.8 eV). Nitrogen moves the valence edge, and this design may miss by another amount.", "quench_ps": 13.8, "partly_crystallised": false, "strongest_bragg_peak_of_the_cations": 0.195, "barriers_ev": {"electrons": 1.908, "holes": 1.206}, "r2scan_gap_at_one_k_point_ev": 1.423, "largest_force_left_ev_angstrom": 0.068, "structure_from_learned_potential": {"lattice_angstrom": [[9.567, 5.524, 0.0], [-9.567, 5.524, 0.0], [0.0, 0.0, 46.07]], "sites_fractional": [["Ga", 0.9933, 0.5027, 0.6067], ["Ga", 0.1664, 0.8389, 0.6115], ["Ga", 0.9973, 0.0032, 0.6069], ["Ga", 0.156, 0.3355, 0.6107], ["Ga", 0.3265, 0.6689, 0.6096], ["Ga", 0.3284, 0.174, 0.6087], ["Ga", 0.493, 0.5038, 0.606], ["Ga", 0.662, 0.8339, 0.612], ["Ga", 0.4953, 0.0022, 0.6099], ["Ga", 0.6593, 0.3377, 0.6102], ["Ga", 0.8294, 0.6711, 0.6081], ["Ga", 0.8281, 0.1692, 0.6085], ["N", 0.1629, 0.6714, 0.5955], ["N", 0.332, 0.0067, 0.5961], ["N", 0.1619, 0.1722, 0.5946], ["N", 0.3224, 0.5005, 0.5952], ["N", 0.4961, 0.835, 0.596], ["N", 0.4936, 0.3368, 0.5938], ["N", 0.6626, 0.6714, 0.5948], ["N", 0.8271, 0.0001, 0.5959], ["N", 0.6609, 0.1695, 0.5958], ["N", 0.8258, 0.5032, 0.5948], ["N", 0.9996, 0.8363, 0.5946], ["N", 0.9931, 0.3338, 0.5942], ["Ga", 0.1668, 0.6679, 0.553], ["Ga", 0.3332, 0.0008, 0.5533], ["Ga", 0.1667, 0.1681, 0.5526], ["Ga", 0.3309, 0.4996, 0.5528], ["Ga", 0.5001, 0.8335, 0.5534], ["Ga", 0.4994, 0.3333, 0.5523], ["Ga", 0.6668, 0.6681, 0.5526], ["Ga", 0.8319, 0.9995, 0.553], ["Ga", 0.6656, 0.1671, 0.5532], ["Ga", 0.8317, 0.5001, 0.5526], ["Ga", 0.0009, 0.8335, 0.5527], ["Ga", 0.9996, 0.3328, 0.5524], ["N", 0.0, 0.5, 0.5387], ["N", 0.1667, 0.8333, 0.5387], ["N", 0.0, 0.0, 0.5387], ["N", 0.1667, 0.3333, 0.5387], ["N", 0.3333, 0.6667, 0.5387], ["N", 0.3333, 0.1667, 0.5387], ["N", 0.5, 0.5, 0.5387], ["N", 0.6667, 0.8333, 0.5387], ["N", 0.5, 0.0, 0.5387], ["N", 0.6667, 0.3333, 0.5387], ["N", 0.8333, 0.6667, 0.5387], ["N", 0.8333, 0.1667, 0.5387], ["Ga", 0.0, 0.5, 0.4963], ["Ga", 0.1667, 0.8333, 0.4963], ["Ga", 0.0, 0.0, 0.4963], ["Ga", 0.1667, 0.3333, 0.4963], ["Ga", 0.3333, 0.6667, 0.4963], ["Ga", 0.3333, 0.1667, 0.4963], ["Ga", 0.5, 0.5, 0.4963], ["Ga", 0.6667, 0.8333, 0.4963], ["Ga", 0.5, 0.0, 0.4963], ["Ga", 0.6667, 0.3333, 0.4963], ["Ga", 0.8333, 0.6667, 0.4963], ["Ga", 0.8333, 0.1667, 0.4963], ["N", 0.1667, 0.6667, 0.4824], ["N", 0.3333, 1.0, 0.4824], ["N", 0.1667, 0.1667, 0.4824], ["N", 0.3333, 0.5, 0.4824], ["N", 0.5, 0.8333, 0.4824], ["N", 0.5, 0.3333, 0.4824], ["N", 0.6667, 0.6667, 0.4824], ["N", 0.8333, 1.0, 0.4824], ["N", 0.6667, 0.1667, 0.4824], ["N", 0.8333, 0.5, 0.4824], ["N", 0.0, 0.8333, 0.4824], ["N", 1.0, 0.3333, 0.4824], ["Ga", 0.1667, 0.6667, 0.4399], ["Ga", 0.3333, 1.0, 0.4399], ["Ga", 0.1667, 0.1667, 0.4399], ["Ga", 0.3333, 0.5, 0.4399], ["Ga", 0.5, 0.8333, 0.4399], ["Ga", 0.5, 0.3333, 0.4399], ["Ga", 0.6667, 0.6667, 0.4399], ["Ga", 0.8333, 1.0, 0.4399], ["Ga", 0.6667, 0.1667, 0.4399], ["Ga", 0.8333, 0.5, 0.4399], ["Ga", 0.0, 0.8333, 0.4399], ["Ga", 1.0, 0.3333, 0.4399], ["N", 0.0, 0.5, 0.426], ["N", 0.1667, 0.8333, 0.426], ["N", 0.0, 0.0, 0.426], ["N", 0.1667, 0.3333, 0.426], ["N", 0.3333, 0.6667, 0.426], ["N", 0.3333, 0.1667, 0.426], ["N", 0.5, 0.5, 0.426], ["N", 0.6667, 0.8333, 0.426], ["N", 0.5, 0.0, 0.426], ["N", 0.6667, 0.3333, 0.426], ["N", 0.8333, 0.6667, 0.426], ["N", 0.8333, 0.1667, 0.426], ["Ga", 0.0, 0.5, 0.3835], ["Ga", 0.1667, 0.8333, 0.3835], ["Ga", 0.0, 0.0, 0.3835], ["Ga", 0.1667, 0.3333, 0.3835], ["Ga", 0.3333, 0.6667, 0.3835], ["Ga", 0.3333, 0.1667, 0.3835], ["Ga", 0.5, 0.5, 0.3835], ["Ga", 0.6667, 0.8333, 0.3835], ["Ga", 0.5, 0.0, 0.3835], ["Ga", 0.6667, 0.3333, 0.3835], ["Ga", 0.8333, 0.6667, 0.3835], ["Ga", 0.8333, 0.1667, 0.3835], ["N", 0.1667, 0.6667, 0.3696], ["N", 0.3333, 1.0, 0.3696], ["N", 0.1667, 0.1667, 0.3696], ["N", 0.3333, 0.5, 0.3696], ["N", 0.5, 0.8333, 0.3696], ["N", 0.5, 0.3333, 0.3696], ["N", 0.6667, 0.6667, 0.3696], ["N", 0.8333, 1.0, 0.3696], ["N", 0.6667, 0.1667, 0.3696], ["N", 0.8333, 0.5, 0.3696], ["N", 0.0, 0.8333, 0.3696], ["N", 1.0, 0.3333, 0.3696], ["H", 0.3333, 1.0, 0.3475], ["H", 0.1667, 0.1667, 0.3475], ["H", 0.3333, 0.5, 0.3475], ["H", 0.5, 0.8333, 0.3475], ["H", 0.6667, 0.6667, 0.3475], ["H", 0.6667, 0.1667, 0.3475], ["H", 0.8333, 0.5, 0.3475], ["H", 0.0, 0.8333, 0.3475], ["H", 1.0, 0.3333, 0.3475], ["Ga", 0.9999, 0.496, 0.0009], ["Ga", 0.1608, 0.827, 0.9956], ["Ga", 0.0034, 0.0004, 0.0012], ["Ga", 0.1741, 0.3325, 0.0008], ["Ga", 0.3311, 0.6668, 0.0003], ["Ga", 0.3387, 0.166, 0.002], ["Ga", 0.5036, 0.5041, 0.0037], ["Ga", 0.6661, 0.8349, 0.0005], ["Ga", 0.5013, 0.9964, 0.0008], ["Ga", 0.669, 0.3307, 0.0015], ["Ga", 0.8337, 0.6692, 0.001], ["Ga", 0.8385, 0.1687, 0.9995], ["N", 0.1624, 0.6662, 0.0134], ["N", 0.3299, 0.9924, 0.0122], ["N", 0.171, 0.164, 0.0152], ["N", 0.3353, 0.5031, 0.0148], ["N", 0.5, 0.8318, 0.0145], ["N", 0.5046, 0.3356, 0.0154], ["N", 0.6697, 0.6713, 0.0148], ["N", 0.8342, 0.9997, 0.0135], ["N", 0.6693, 0.163, 0.0145], ["N", 0.8336, 0.5013, 0.0137], ["N", 0.0023, 0.833, 0.0134], ["N", 0.0057, 0.3321, 0.0142], ["Ga", 0.1659, 0.6673, 0.0558], ["Ga", 0.332, 0.9977, 0.0557], ["Ga", 0.1672, 0.1665, 0.0569], ["Ga", 0.3329, 0.5006, 0.0568], ["Ga", 0.5, 0.833, 0.0566], ["Ga", 0.5008, 0.3334, 0.0573], ["Ga", 0.6676, 0.6679, 0.0571], ["Ga", 0.8333, 0.0002, 0.0562], ["Ga", 0.6673, 0.1658, 0.0566], ["Ga", 0.8334, 0.5003, 0.0564], ["Ga", 0.0014, 0.8335, 0.056], ["Ga", 0.0007, 0.3329, 0.0564], ["N", 0.0, 0.5, 0.0703], ["N", 0.1667, 0.8333, 0.0703], ["N", 0.0, 0.0, 0.0703], ["N", 0.1667, 0.3333, 0.0703], ["N", 0.3333, 0.6667, 0.0703], ["N", 0.3333, 0.1667, 0.0703], ["N", 0.5, 0.5, 0.0703], ["N", 0.6667, 0.8333, 0.0703], ["N", 0.5, 0.0, 0.0703], ["N", 0.6667, 0.3333, 0.0703], ["N", 0.8333, 0.6667, 0.0703], ["N", 0.8333, 0.1667, 0.0703], ["Ga", 0.0, 0.5, 0.1127], ["Ga", 0.1667, 0.8333, 0.1127], ["Ga", 0.0, 0.0, 0.1127], ["Ga", 0.1667, 0.3333, 0.1127], ["Ga", 0.3333, 0.6667, 0.1127], ["Ga", 0.3333, 0.1667, 0.1127], ["Ga", 0.5, 0.5, 0.1127], ["Ga", 0.6667, 0.8333, 0.1127], ["Ga", 0.5, 0.0, 0.1127], ["Ga", 0.6667, 0.3333, 0.1127], ["Ga", 0.8333, 0.6667, 0.1127], ["Ga", 0.8333, 0.1667, 0.1127], ["N", 0.1667, 0.6667, 0.1266], ["N", 0.3333, 1.0, 0.1266], ["N", 0.1667, 0.1667, 0.1266], ["N", 0.3333, 0.5, 0.1266], ["N", 0.5, 0.8333, 0.1266], ["N", 0.5, 0.3333, 0.1266], ["N", 0.6667, 0.6667, 0.1266], ["N", 0.8333, 1.0, 0.1266], ["N", 0.6667, 0.1667, 0.1266], ["N", 0.8333, 0.5, 0.1266], ["N", 0.0, 0.8333, 0.1266], ["N", 1.0, 0.3333, 0.1266], ["Ga", 0.1667, 0.6667, 0.1691], ["Ga", 0.3333, 1.0, 0.1691], ["Ga", 0.1667, 0.1667, 0.1691], ["Ga", 0.3333, 0.5, 0.1691], ["Ga", 0.5, 0.8333, 0.1691], ["Ga", 0.5, 0.3333, 0.1691], ["Ga", 0.6667, 0.6667, 0.1691], ["Ga", 0.8333, 1.0, 0.1691], ["Ga", 0.6667, 0.1667, 0.1691], ["Ga", 0.8333, 0.5, 0.1691], ["Ga", 0.0, 0.8333, 0.1691], ["Ga", 1.0, 0.3333, 0.1691], ["N", 0.0, 0.5, 0.183], ["N", 0.1667, 0.8333, 0.183], ["N", 0.0, 0.0, 0.183], ["N", 0.1667, 0.3333, 0.183], ["N", 0.3333, 0.6667, 0.183], ["N", 0.3333, 0.1667, 0.183], ["N", 0.5, 0.5, 0.183], ["N", 0.6667, 0.8333, 0.183], ["N", 0.5, 0.0, 0.183], ["N", 0.6667, 0.3333, 0.183], ["N", 0.8333, 0.6667, 0.183], ["N", 0.8333, 0.1667, 0.183], ["Ga", 0.0, 0.5, 0.2255], ["Ga", 0.1667, 0.8333, 0.2255], ["Ga", 0.0, 0.0, 0.2255], ["Ga", 0.1667, 0.3333, 0.2255], ["Ga", 0.3333, 0.6667, 0.2255], ["Ga", 0.3333, 0.1667, 0.2255], ["Ga", 0.5, 0.5, 0.2255], ["Ga", 0.6667, 0.8333, 0.2255], ["Ga", 0.5, 0.0, 0.2255], ["Ga", 0.6667, 0.3333, 0.2255], ["Ga", 0.8333, 0.6667, 0.2255], ["Ga", 0.8333, 0.1667, 0.2255], ["N", 0.1667, 0.6667, 0.2394], ["N", 0.3333, 1.0, 0.2394], ["N", 0.1667, 0.1667, 0.2394], ["N", 0.3333, 0.5, 0.2394], ["N", 0.5, 0.8333, 0.2394], ["N", 0.5, 0.3333, 0.2394], ["N", 0.6667, 0.6667, 0.2394], ["N", 0.8333, 1.0, 0.2394], ["N", 0.6667, 0.1667, 0.2394], ["N", 0.8333, 0.5, 0.2394], ["N", 0.0, 0.8333, 0.2394], ["N", 1.0, 0.3333, 0.2394], ["H", 0.3333, 1.0, 0.2615], ["H", 0.1667, 0.1667, 0.2615], ["H", 0.3333, 0.5, 0.2615], ["H", 0.5, 0.8333, 0.2615], ["H", 0.6667, 0.6667, 0.2615], ["H", 0.6667, 0.1667, 0.2615], ["H", 0.8333, 0.5, 0.2615], ["H", 0.0, 0.8333, 0.2615], ["H", 1.0, 0.3333, 0.2615], ["Al", 0.7536, 0.7565, 0.6744], ["O", 0.3839, 0.0764, 0.6953], ["Ta", 0.986, 0.1321, 0.9361], ["O", 0.9307, 0.3385, 0.8112], ["Ta", 0.4157, 0.1365, 0.7936], ["N", 0.8018, 0.3374, 0.7001], ["O", 0.8709, 0.0039, 0.9093], ["O", 0.2298, 0.4911, 0.9117], ["O", 0.4596, 0.7556, 0.9133], ["O", 0.144, 0.2193, 0.9117], ["O", 0.1976, 0.7243, 0.9071], ["O", 0.0247, 0.0124, 0.6473], ["Al", 0.9915, 0.3262, 0.8706], ["O", 0.3613, 0.051, 0.9158], ["O", 0.9727, 0.235, 0.7059], ["Al", 0.7486, 0.0115, 0.885], ["Al", 0.9632, 0.8104, 0.7293], ["Al", 0.5083, 0.1477, 0.9427], ["O", 0.1886, 0.4579, 0.7824], ["Al", 0.654, 0.6663, 0.9457], ["O", 0.0704, 0.5124, 0.6971], ["O", 0.8187, 0.9427, 0.8095], ["O", 0.9473, 0.7136, 0.847], ["O", 0.3522, 0.7675, 0.7593], ["O", 0.3633, 0.9609, 0.8076], ["Al", 0.5637, 0.8988, 0.9374], ["O", 0.9669, 0.4683, 0.6452], ["Al", 0.5307, 0.803, 0.765], ["O", 0.5548, 0.6493, 0.7487], ["O", 0.8699, 0.1802, 0.9594], ["O", 0.1394, 0.8739, 0.7348], ["N", 0.8356, 0.613, 0.7367], ["Al", 0.6674, 0.775, 0.82], ["Al", 0.367, 0.9275, 0.8445], ["O", 0.6855, 0.6565, 0.9098], ["O", 0.8719, 0.5436, 0.9196], ["Al", 0.7826, 0.3383, 0.7935], ["N", 0.1575, 0.1374, 0.7023], ["O", 0.5093, 0.9996, 0.96], ["O", 0.4472, 0.5611, 0.8746], ["Al", 0.7268, 0.6754, 0.7568], ["O", 0.361, 0.5773, 0.6976], ["O", 0.608, 0.6388, 0.6938], ["O", 0.3209, 0.2209, 0.6486], ["Al", 0.9283, 0.064, 0.8344], ["O", 0.8633, 0.8583, 0.7523], ["O", 0.2962, 0.7921, 0.6992], ["Al", 0.0466, 0.2987, 0.7887], ["O", 0.0413, 0.508, 0.8614], ["O", 0.6192, 0.2552, 0.9128], ["O", 0.8041, 0.158, 0.6495], ["Al", 0.1932, 0.1939, 0.8392], ["O", 0.6847, 0.0447, 0.7011], ["Al", 0.8451, 0.9893, 0.7705], ["O", 0.3218, 0.6956, 0.9623], ["O", 0.0358, 0.8464, 0.9051], ["Al", 0.2404, 0.623, 0.684], ["O", 0.3333, 0.6594, 0.6501], ["Al", 0.4845, 0.7418, 0.8755], ["Al", 0.2285, 0.7823, 0.7348], ["Al", 0.2101, 0.6212, 0.7795], ["O", 0.1165, 0.8124, 0.9545], ["O", 0.2118, 0.316, 0.9629], ["O", 0.8485, 0.7191, 0.6473], ["O", 0.358, 0.769, 0.8578], ["Al", 0.4519, 0.5177, 0.7196], ["O", 0.6488, 0.8657, 0.8614], ["O", 0.2033, 0.8698, 0.8619], ["Al", 0.2861, 0.6538, 0.9269], ["O", 0.6027, 0.4062, 0.8689], ["O", 0.6228, 0.341, 0.648], ["O", 0.4937, 0.9815, 0.6513], ["O", 0.6047, 0.2433, 0.8003], ["Al", 0.2067, 0.8866, 0.9193], ["O", 0.6416, 0.8156, 0.9593], ["Al", 0.111, 0.2404, 0.728], ["Ta", 0.9296, 0.3356, 0.6738], ["Ta", 0.8347, 0.3715, 0.9333], ["O", 0.151, 0.6567, 0.8124], ["O", 0.8673, 0.1447, 0.8595], ["O", 0.0466, 0.0205, 0.8523], ["Ta", 0.3368, 0.1885, 0.7163], ["O", 0.1127, 0.3044, 0.6509], ["O", 0.2964, 0.3549, 0.7357], ["Al", 0.6566, 0.9998, 0.6649], ["O", 0.6882, 0.6626, 0.8458], ["Al", 0.8035, 0.6303, 0.8243], ["O", 0.3969, 0.2015, 0.963], ["O", 0.9186, 0.8383, 0.6939], ["Al", 0.9432, 0.7179, 0.9333], ["N", 0.6857, 0.9878, 0.7573], ["O", 0.5284, 0.764, 0.8017], ["O", 0.6771, 0.2947, 0.9624], ["Al", 0.149, 0.1736, 0.6634], ["O", 0.0678, 0.1902, 0.814], ["N", 0.6498, 0.8296, 0.6544], ["Al", 0.6164, 0.5695, 0.8777], ["O", 0.7334, 0.6756, 0.7949], ["O", 0.4802, 0.098, 0.8581], ["Al", 0.4856, 0.6495, 0.6668], ["Al", 0.0159, 0.8563, 0.6613], ["O", 0.486, 0.5097, 0.6464], ["O", 0.0097, 0.0166, 0.9613], ["Al", 0.0416, 0.8674, 0.8658], ["Al", 0.4909, 0.3625, 0.6611], ["O", 0.6441, 0.0236, 0.9108], ["Ta", 0.2842, 0.3811, 0.8914], ["N", 0.1734, 0.8563, 0.6521], ["N", 0.8248, 0.3327, 0.7559], ["O", 0.9255, 0.3072, 0.9066], ["Ta", 0.4822, 0.2295, 0.8835], ["O", 0.4232, 0.3571, 0.9139], ["O", 0.9683, 0.4609, 0.9618], ["O", 0.1508, 0.3283, 0.8599], ["O", 0.0963, 0.6138, 0.7495], ["O", 0.8178, 0.6933, 0.9608], ["Al", 0.3357, 0.9301, 0.6726], ["Al", 0.998, 0.5183, 0.8242], ["Ta", 0.7949, 0.1577, 0.7322], ["O", 0.3732, 0.1433, 0.755], ["O", 0.3148, 0.1984, 0.8134], ["O", 0.5137, 0.5105, 0.9628], ["O", 0.4708, 0.3688, 0.6997], ["Al", 0.3745, 0.3417, 0.9506], ["Al", 0.1746, 0.6918, 0.8679], ["O", 0.8337, 0.4965, 0.8128], ["Ta", 0.9087, 0.4893, 0.729], ["O", 0.315, 0.2334, 0.8682], ["N", 0.9722, 0.1699, 0.758]]}, "structure_after_r2scan": {"lattice_angstrom": [[9.567, 5.524, 0.0], [-9.567, 5.524, 0.0], [0.0, 0.0, 46.07]], "sites_fractional": [["Ga", 0.9964, 0.5006, 0.6064], ["Ga", 0.1701, 0.8372, 0.6112], ["Ga", 0.0007, 0.0016, 0.6069], ["Ga", 0.1595, 0.3334, 0.6102], ["Ga", 0.3304, 0.6669, 0.6094], ["Ga", 0.3322, 0.1727, 0.6083], ["Ga", 0.4961, 0.5017, 0.6058], ["Ga", 0.6653, 0.8324, 0.6118], ["Ga", 0.499, 0.0007, 0.6098], ["Ga", 0.6636, 0.3363, 0.6095], ["Ga", 0.8328, 0.6702, 0.6078], ["Ga", 0.8316, 0.1678, 0.6085], ["N", 0.1664, 0.6693, 0.5955], ["N", 0.3358, 0.0056, 0.596], ["N", 0.1653, 0.1706, 0.5945], ["N", 0.3259, 0.499, 0.595], ["N", 0.4993, 0.8336, 0.5959], ["N", 0.4971, 0.3356, 0.5936], ["N", 0.6654, 0.6699, 0.5948], ["N", 0.8307, 0.999, 0.5958], ["N", 0.6644, 0.1679, 0.5957], ["N", 0.8297, 0.5027, 0.5946], ["N", 0.0031, 0.8354, 0.5944], ["N", 0.9964, 0.3318, 0.594], ["Ga", 0.1673, 0.6678, 0.553], ["Ga", 0.3338, 0.0007, 0.5533], ["Ga", 0.167, 0.1679, 0.5525], ["Ga", 0.3312, 0.4994, 0.5528], ["Ga", 0.5004, 0.8334, 0.5534], ["Ga", 0.4997, 0.3332, 0.5521], ["Ga", 0.6671, 0.6681, 0.5526], ["Ga", 0.8323, 0.9993, 0.5531], ["Ga", 0.666, 0.1668, 0.5532], ["Ga", 0.8321, 0.5002, 0.5525], ["Ga", 0.0012, 0.8335, 0.5526], ["Ga", 0.9999, 0.3325, 0.5523], ["N", 0.0, 0.5, 0.5387], ["N", 0.1667, 0.8333, 0.5387], ["N", 0.0, 0.0, 0.5387], ["N", 0.1667, 0.3333, 0.5387], ["N", 0.3333, 0.6667, 0.5387], ["N", 0.3333, 0.1667, 0.5387], ["N", 0.5, 0.5, 0.5387], ["N", 0.6667, 0.8333, 0.5387], ["N", 0.5, 0.0, 0.5387], ["N", 0.6667, 0.3333, 0.5387], ["N", 0.8333, 0.6667, 0.5387], ["N", 0.8333, 0.1667, 0.5387], ["Ga", 0.0, 0.5, 0.4963], ["Ga", 0.1667, 0.8333, 0.4963], ["Ga", 0.0, 0.0, 0.4963], ["Ga", 0.1667, 0.3333, 0.4963], ["Ga", 0.3333, 0.6667, 0.4963], ["Ga", 0.3333, 0.1667, 0.4963], ["Ga", 0.5, 0.5, 0.4963], ["Ga", 0.6667, 0.8333, 0.4963], ["Ga", 0.5, 0.0, 0.4963], ["Ga", 0.6667, 0.3333, 0.4963], ["Ga", 0.8333, 0.6667, 0.4963], ["Ga", 0.8333, 0.1667, 0.4963], ["N", 0.1667, 0.6667, 0.4824], ["N", 0.3333, 1.0, 0.4824], ["N", 0.1667, 0.1667, 0.4824], ["N", 0.3333, 0.5, 0.4824], ["N", 0.5, 0.8333, 0.4824], ["N", 0.5, 0.3333, 0.4824], ["N", 0.6667, 0.6667, 0.4824], ["N", 0.8333, 1.0, 0.4824], ["N", 0.6667, 0.1667, 0.4824], ["N", 0.8333, 0.5, 0.4824], ["N", 0.0, 0.8333, 0.4824], ["N", 1.0, 0.3333, 0.4824], ["Ga", 0.1667, 0.6667, 0.4399], ["Ga", 0.3333, 1.0, 0.4399], ["Ga", 0.1667, 0.1667, 0.4399], ["Ga", 0.3333, 0.5, 0.4399], ["Ga", 0.5, 0.8333, 0.4399], ["Ga", 0.5, 0.3333, 0.4399], ["Ga", 0.6667, 0.6667, 0.4399], ["Ga", 0.8333, 1.0, 0.4399], ["Ga", 0.6667, 0.1667, 0.4399], ["Ga", 0.8333, 0.5, 0.4399], ["Ga", 0.0, 0.8333, 0.4399], ["Ga", 1.0, 0.3333, 0.4399], ["N", 0.0, 0.5, 0.426], ["N", 0.1667, 0.8333, 0.426], ["N", 0.0, 0.0, 0.426], ["N", 0.1667, 0.3333, 0.426], ["N", 0.3333, 0.6667, 0.426], ["N", 0.3333, 0.1667, 0.426], ["N", 0.5, 0.5, 0.426], ["N", 0.6667, 0.8333, 0.426], ["N", 0.5, 0.0, 0.426], ["N", 0.6667, 0.3333, 0.426], ["N", 0.8333, 0.6667, 0.426], ["N", 0.8333, 0.1667, 0.426], ["Ga", 0.0, 0.5, 0.3835], ["Ga", 0.1667, 0.8333, 0.3835], ["Ga", 0.0, 0.0, 0.3835], ["Ga", 0.1667, 0.3333, 0.3835], ["Ga", 0.3333, 0.6667, 0.3835], ["Ga", 0.3333, 0.1667, 0.3835], ["Ga", 0.5, 0.5, 0.3835], ["Ga", 0.6667, 0.8333, 0.3835], ["Ga", 0.5, 0.0, 0.3835], ["Ga", 0.6667, 0.3333, 0.3835], ["Ga", 0.8333, 0.6667, 0.3835], ["Ga", 0.8333, 0.1667, 0.3835], ["N", 0.1667, 0.6667, 0.3696], ["N", 0.3333, 1.0, 0.3696], ["N", 0.1667, 0.1667, 0.3696], ["N", 0.3333, 0.5, 0.3696], ["N", 0.5, 0.8333, 0.3696], ["N", 0.5, 0.3333, 0.3696], ["N", 0.6667, 0.6667, 0.3696], ["N", 0.8333, 1.0, 0.3696], ["N", 0.6667, 0.1667, 0.3696], ["N", 0.8333, 0.5, 0.3696], ["N", 0.0, 0.8333, 0.3696], ["N", 1.0, 0.3333, 0.3696], ["H", 0.3333, 1.0, 0.3475], ["H", 0.1667, 0.1667, 0.3475], ["H", 0.3333, 0.5, 0.3475], ["H", 0.5, 0.8333, 0.3475], ["H", 0.6667, 0.6667, 0.3475], ["H", 0.6667, 0.1667, 0.3475], ["H", 0.8333, 0.5, 0.3475], ["H", 0.0, 0.8333, 0.3475], ["H", 1.0, 0.3333, 0.3475], ["Ga", 0.9999, 0.495, 0.0001], ["Ga", 0.1608, 0.8259, 0.9958], ["Ga", 0.004, 0.9995, 0.0012], ["Ga", 0.1745, 0.332, 0.0005], ["Ga", 0.3314, 0.6656, 0.0005], ["Ga", 0.3387, 0.1647, 0.0018], ["Ga", 0.5039, 0.503, 0.0033], ["Ga", 0.6664, 0.8337, 0.0003], ["Ga", 0.5018, 0.9955, 0.0006], ["Ga", 0.6696, 0.3299, 0.0012], ["Ga", 0.8343, 0.6683, 0.0008], ["Ga", 0.8393, 0.168, 0.9993], ["N", 0.1623, 0.665, 0.0133], ["N", 0.3306, 0.9917, 0.0122], ["N", 0.1715, 0.1635, 0.0151], ["N", 0.3359, 0.502, 0.0148], ["N", 0.5007, 0.8312, 0.0145], ["N", 0.5051, 0.3348, 0.0152], ["N", 0.6701, 0.6703, 0.0147], ["N", 0.8348, 0.9989, 0.0134], ["N", 0.67, 0.1623, 0.0144], ["N", 0.8341, 0.5005, 0.0136], ["N", 0.0025, 0.8321, 0.0135], ["N", 0.0061, 0.3318, 0.014], ["Ga", 0.1656, 0.667, 0.0557], ["Ga", 0.332, 0.9976, 0.0556], ["Ga", 0.1673, 0.1665, 0.0568], ["Ga", 0.3329, 0.5004, 0.0568], ["Ga", 0.5002, 0.8331, 0.0565], ["Ga", 0.5009, 0.3335, 0.0571], ["Ga", 0.6676, 0.6678, 0.0569], ["Ga", 0.8333, 0.0002, 0.0561], ["Ga", 0.6674, 0.1658, 0.0565], ["Ga", 0.8335, 0.5002, 0.0562], ["Ga", 0.0013, 0.8333, 0.056], ["Ga", 0.0009, 0.3331, 0.0562], ["N", 0.0, 0.5, 0.0703], ["N", 0.1667, 0.8333, 0.0703], ["N", 0.0, 0.0, 0.0703], ["N", 0.1667, 0.3333, 0.0703], ["N", 0.3333, 0.6667, 0.0703], ["N", 0.3333, 0.1667, 0.0703], ["N", 0.5, 0.5, 0.0703], ["N", 0.6667, 0.8333, 0.0703], ["N", 0.5, 0.0, 0.0703], ["N", 0.6667, 0.3333, 0.0703], ["N", 0.8333, 0.6667, 0.0703], ["N", 0.8333, 0.1667, 0.0703], ["Ga", 0.0, 0.5, 0.1127], ["Ga", 0.1667, 0.8333, 0.1127], ["Ga", 0.0, 0.0, 0.1127], ["Ga", 0.1667, 0.3333, 0.1127], ["Ga", 0.3333, 0.6667, 0.1127], ["Ga", 0.3333, 0.1667, 0.1127], ["Ga", 0.5, 0.5, 0.1127], ["Ga", 0.6667, 0.8333, 0.1127], ["Ga", 0.5, 0.0, 0.1127], ["Ga", 0.6667, 0.3333, 0.1127], ["Ga", 0.8333, 0.6667, 0.1127], ["Ga", 0.8333, 0.1667, 0.1127], ["N", 0.1667, 0.6667, 0.1266], ["N", 0.3333, 1.0, 0.1266], ["N", 0.1667, 0.1667, 0.1266], ["N", 0.3333, 0.5, 0.1266], ["N", 0.5, 0.8333, 0.1266], ["N", 0.5, 0.3333, 0.1266], ["N", 0.6667, 0.6667, 0.1266], ["N", 0.8333, 1.0, 0.1266], ["N", 0.6667, 0.1667, 0.1266], ["N", 0.8333, 0.5, 0.1266], ["N", 0.0, 0.8333, 0.1266], ["N", 1.0, 0.3333, 0.1266], ["Ga", 0.1667, 0.6667, 0.1691], ["Ga", 0.3333, 1.0, 0.1691], ["Ga", 0.1667, 0.1667, 0.1691], ["Ga", 0.3333, 0.5, 0.1691], ["Ga", 0.5, 0.8333, 0.1691], ["Ga", 0.5, 0.3333, 0.1691], ["Ga", 0.6667, 0.6667, 0.1691], ["Ga", 0.8333, 1.0, 0.1691], ["Ga", 0.6667, 0.1667, 0.1691], ["Ga", 0.8333, 0.5, 0.1691], ["Ga", 0.0, 0.8333, 0.1691], ["Ga", 1.0, 0.3333, 0.1691], ["N", 0.0, 0.5, 0.183], ["N", 0.1667, 0.8333, 0.183], ["N", 0.0, 0.0, 0.183], ["N", 0.1667, 0.3333, 0.183], ["N", 0.3333, 0.6667, 0.183], ["N", 0.3333, 0.1667, 0.183], ["N", 0.5, 0.5, 0.183], ["N", 0.6667, 0.8333, 0.183], ["N", 0.5, 0.0, 0.183], ["N", 0.6667, 0.3333, 0.183], ["N", 0.8333, 0.6667, 0.183], ["N", 0.8333, 0.1667, 0.183], ["Ga", 0.0, 0.5, 0.2255], ["Ga", 0.1667, 0.8333, 0.2255], ["Ga", 0.0, 0.0, 0.2255], ["Ga", 0.1667, 0.3333, 0.2255], ["Ga", 0.3333, 0.6667, 0.2255], ["Ga", 0.3333, 0.1667, 0.2255], ["Ga", 0.5, 0.5, 0.2255], ["Ga", 0.6667, 0.8333, 0.2255], ["Ga", 0.5, 0.0, 0.2255], ["Ga", 0.6667, 0.3333, 0.2255], ["Ga", 0.8333, 0.6667, 0.2255], ["Ga", 0.8333, 0.1667, 0.2255], ["N", 0.1667, 0.6667, 0.2394], ["N", 0.3333, 1.0, 0.2394], ["N", 0.1667, 0.1667, 0.2394], ["N", 0.3333, 0.5, 0.2394], ["N", 0.5, 0.8333, 0.2394], ["N", 0.5, 0.3333, 0.2394], ["N", 0.6667, 0.6667, 0.2394], ["N", 0.8333, 1.0, 0.2394], ["N", 0.6667, 0.1667, 0.2394], ["N", 0.8333, 0.5, 0.2394], ["N", 0.0, 0.8333, 0.2394], ["N", 1.0, 0.3333, 0.2394], ["H", 0.3333, 1.0, 0.2615], ["H", 0.1667, 0.1667, 0.2615], ["H", 0.3333, 0.5, 0.2615], ["H", 0.5, 0.8333, 0.2615], ["H", 0.6667, 0.6667, 0.2615], ["H", 0.6667, 0.1667, 0.2615], ["H", 0.8333, 0.5, 0.2615], ["H", 0.0, 0.8333, 0.2615], ["H", 1.0, 0.3333, 0.2615], ["Al", 0.7608, 0.7541, 0.6744], ["O", 0.3891, 0.0733, 0.6946], ["Ta", 0.9886, 0.1274, 0.9366], ["O", 0.9393, 0.333, 0.8111], ["Ta", 0.4221, 0.1295, 0.7938], ["N", 0.809, 0.3421, 0.6988], ["O", 0.8732, 1.0, 0.9098], ["O", 0.2309, 0.4905, 0.9102], ["O", 0.4635, 0.7517, 0.9135], ["O", 0.1416, 0.2185, 0.9112], ["O", 0.2027, 0.7229, 0.9081], ["O", 0.0321, 0.0104, 0.647], ["Al", 0.9943, 0.3222, 0.8698], ["O", 0.3622, 0.0484, 0.9159], ["O", 0.9797, 0.2321, 0.7061], ["Al", 0.7521, 0.0084, 0.8854], ["Al", 0.9718, 0.8021, 0.729], ["Al", 0.5098, 0.1463, 0.9428], ["O", 0.1933, 0.4459, 0.7802], ["Al", 0.6544, 0.6638, 0.9453], ["O", 0.0788, 0.5061, 0.6961], ["O", 0.8242, 0.9318, 0.8094], ["O", 0.9496, 0.7062, 0.8467], ["O", 0.3608, 0.7569, 0.758], ["O", 0.3683, 0.952, 0.807], ["Al", 0.5663, 0.897, 0.9372], ["O", 0.9686, 0.4609, 0.6445], ["Al", 0.5381, 0.793, 0.7645], ["O", 0.5638, 0.6428, 0.7482], ["O", 0.8734, 0.1777, 0.9593], ["O", 0.1478, 0.8658, 0.7341], ["N", 0.8425, 0.6046, 0.7362], ["Al", 0.673, 0.7623, 0.8184], ["Al", 0.3683, 0.9174, 0.8439], ["O", 0.686, 0.6518, 0.9096], ["O", 0.8716, 0.5418, 0.9187], ["Al", 0.7894, 0.3301, 0.7935], ["N", 0.1652, 0.1333, 0.702], ["O", 0.5097, 0.9966, 0.9598], ["O", 0.4507, 0.5558, 0.8743], ["Al", 0.7347, 0.6665, 0.7565], ["O", 0.3688, 0.5716, 0.6972], ["O", 0.6154, 0.6343, 0.6934], ["O", 0.3279, 0.2193, 0.6481], ["Al", 0.9302, 0.0538, 0.8348], ["O", 0.8729, 0.8484, 0.7526], ["O", 0.3051, 0.7873, 0.6986], ["Al", 0.0524, 0.2895, 0.7885], ["O", 0.0494, 0.5061, 0.8607], ["O", 0.6204, 0.2522, 0.9128], ["O", 0.8093, 0.1532, 0.6493], ["Al", 0.1962, 0.1847, 0.8387], ["O", 0.6922, 0.0467, 0.7012], ["Al", 0.8552, 0.9794, 0.7706], ["O", 0.3231, 0.6888, 0.9625], ["O", 0.0385, 0.8403, 0.905], ["Al", 0.2491, 0.6179, 0.6837], ["O", 0.3404, 0.6548, 0.6497], ["Al", 0.4901, 0.7373, 0.8756], ["Al", 0.2377, 0.7753, 0.7342], ["Al", 0.2169, 0.6103, 0.7778], ["O", 0.1163, 0.8085, 0.9548], ["O", 0.2131, 0.3146, 0.9626], ["O", 0.855, 0.7192, 0.6468], ["O", 0.3608, 0.7606, 0.8581], ["Al", 0.4613, 0.5132, 0.7191], ["O", 0.6544, 0.8617, 0.8625], ["O", 0.2053, 0.8602, 0.8615], ["Al", 0.2902, 0.6497, 0.9272], ["O", 0.6022, 0.398, 0.8687], ["O", 0.6295, 0.3384, 0.6474], ["O", 0.4993, 0.978, 0.6511], ["O", 0.6116, 0.235, 0.8002], ["Al", 0.2085, 0.8831, 0.92], ["O", 0.6436, 0.8137, 0.9591], ["Al", 0.1186, 0.2358, 0.7277], ["Ta", 0.9354, 0.3324, 0.6736], ["Ta", 0.8327, 0.3696, 0.9323], ["O", 0.1569, 0.6483, 0.8097], ["O", 0.872, 0.1388, 0.8596], ["O", 0.0505, 0.0124, 0.8524], ["Ta", 0.3449, 0.1857, 0.7163], ["O", 0.1191, 0.3008, 0.6503], ["O", 0.3054, 0.3498, 0.735], ["Al", 0.6623, 0.997, 0.6652], ["O", 0.6901, 0.6531, 0.8453], ["Al", 0.8067, 0.6197, 0.8243], ["O", 0.3966, 0.1987, 0.9629], ["O", 0.9256, 0.8327, 0.694], ["Al", 0.9438, 0.7148, 0.9334], ["N", 0.6959, 0.9764, 0.7569], ["O", 0.5338, 0.7545, 0.8013], ["O", 0.6762, 0.2928, 0.9622], ["Al", 0.1569, 0.1716, 0.6632], ["O", 0.0695, 0.1795, 0.814], ["N", 0.6559, 0.8269, 0.6544], ["Al", 0.6188, 0.5626, 0.8775], ["O", 0.7377, 0.6643, 0.7945], ["O", 0.4784, 0.0891, 0.8581], ["Al", 0.4931, 0.6461, 0.6666], ["Al", 0.0232, 0.8547, 0.6614], ["O", 0.4924, 0.5064, 0.6461], ["O", 0.0143, 0.0115, 0.9612], ["Al", 0.0443, 0.8588, 0.8656], ["Al", 0.4984, 0.3594, 0.6609], ["O", 0.6478, 0.0221, 0.9109], ["Ta", 0.2854, 0.378, 0.8906], ["N", 0.1792, 0.8529, 0.6518], ["N", 0.8296, 0.3218, 0.7557], ["O", 0.9223, 0.3076, 0.9052], ["Ta", 0.4802, 0.2213, 0.8832], ["O", 0.4215, 0.3512, 0.9136], ["O", 0.9665, 0.4593, 0.9612], ["O", 0.1544, 0.325, 0.859], ["O", 0.105, 0.606, 0.7479], ["O", 0.8175, 0.6893, 0.9605], ["Al", 0.3411, 0.9254, 0.6724], ["Al", 0.0069, 0.5152, 0.8234], ["Ta", 0.8033, 0.1484, 0.7334], ["O", 0.3829, 0.1383, 0.755], ["O", 0.3195, 0.1905, 0.8136], ["O", 0.5139, 0.5086, 0.9624], ["O", 0.4804, 0.3646, 0.6994], ["Al", 0.3755, 0.3393, 0.9502], ["Al", 0.1799, 0.6859, 0.8695], ["O", 0.8404, 0.4891, 0.8124], ["Ta", 0.914, 0.481, 0.7287], ["O", 0.3155, 0.2276, 0.8682], ["N", 0.9804, 0.1595, 0.7578]]}, "definitions": "The barrier for holes is the channel's valence edge less the insulator's, and that for electrons is the insulator's conduction edge less the channel's. By our own rule, the glass's valence edge passes over one filled level for every 20 anions, which in oxides usually puts it 0.2 to 0.7 eV under the highest, and with nitrogen can put it further. Its conduction edge passes over up to as many empty levels that are spread over fewer than ten atoms.", "run_times": ["r²SCAN and HSE06 on the channel's crystal (4 atoms): 11 s on 16 vCPUs (Intel Xeon).", "melt, quench and vibrations of the glass with PET-MAD, 6 runs (118 atoms): 2,438 to 2,693 s each on 4 vCPUs (AMD EPYC).", "r²SCAN relaxation of the glass in the DFT code, 6 runs (118 atoms): 90 to 582 s each on 16 vCPUs (AMD EPYC, Intel Xeon).", "levels of the glass in the DFT code, once with HSE06 and twice with dielectric-dependent PBE0, 6 runs (118 atoms): 166 to 440 s each on 16 vCPUs (AMD EPYC, Intel Xeon).", "melt and quench of the insulator on the channel with PET-MAD, 10 runs (297 atoms): 1,401 to 1,637 s each on 16 vCPUs (AMD EPYC).", "r²SCAN relaxation of the stack in the DFT code, 10 runs (387 atoms): 356 to 1,116 s each on 16 vCPUs (AMD EPYC, Intel Xeon)."]}